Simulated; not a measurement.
{"material": "amorphous Mg₀.₇Zr₀.₃O₁.₃ on 4H-SiC", "family": "amorphous insulators on GaN and silicon carbide", "design": {"channel": "4H-SiC", "host": "Mg", "guest": "Zr", "share": 0.3, "nitrogen": 0}, "what": "one cell of amorphous Mg₀.₇Zr₀.₃O₁.₃", "formula": "Mg35Zr15O65", "method": "Quenched from the melt with the learned potential PET-MAD, which also gave the vibrations, and relaxed with its cell in r²SCAN (our DFT code). The gap with vibrations is from one snapshot, so its difference from the gap at rest is noisy. A gap is at Γ. It passes over one filled level for every 20 anions, and up to as many empty ones that are spread over fewer than ten atoms. The optical permittivity is from r²SCAN in VASP.", "check_against_measurements": {"summary": "Barriers for holes were compared with 18 photoemission values from three groups, mostly of simple oxides on GaN. A change of insulator within one group's values was 0.63 eV off, against 1.03 eV for predicting no change, but among the metal oxides alone it was hardly better than predicting no change. Barriers for electrons failed the same check (1.6 eV off, no better than no change), and oxynitrides, the interface's own dipole and the other properties are unchecked.", "properties": {"barrier for holes": {"bar": "missed, with an error in a change of 0.63 eV, where 0.5 was allowed and predicting no change gives 1.03", "least_change_taken_as_resolved": "0.65 eV"}}, "failed": {"barrier for electrons": "an error in a change of 1.63 eV, against a bar of 0.50 and 1.60 for predicting no change"}}, "known_limit": "Against 12 measured cases on GaN and SiC, ten of this method's conduction edges were within about 0.8 eV, as often high as low. MgO's was about 3 eV too low, and that of an oxide of Al and Ti 1.5 eV too high. So a change in the barrier for electrons between insulators was no better than predicting none.", "caveats": ["By our own rule, a cell is partly crystallised if its cations' strongest Bragg peak is over half a perfect crystal's. Glassy ones have 0.15 to 0.4 of it, and some lie between.", "The hybrid's gaps of these glasses can miss those of real films by about 2 eV either way. Silica's is 9.9 eV against a measured 8.9 (Afanas'ev and Stesmans, 2000), and MgO's barriers on GaN are 2.3 eV for holes and 0.1 for electrons, against a measured 1.2 and 2.8 (Supardan and colleagues, 2019)."], "quench_ps": 14.7, "partly_crystallised": true, "density_g_cm3": 3.942, "optical_permittivity_zz": 3.451, "gap_ev": {"r2scan": 3.96, "hse06": 4.946, "dielectric_dependent_pbe0": 6.054, "dielectric_dependent_pbe0_with_vibrations": 5.592}, "cations": {"Mg": {"anions_around": 4.743, "median_bond_angstrom": 2.02}, "Zr": {"anions_around": 6.2, "median_bond_angstrom": 2.135}}, "largest_force_left_ev_angstrom": 0.019, "structure_from_learned_potential": {"lattice_angstrom": [[11.17, 0.0, 0.0], [0.0, 11.17, 0.0], [0.0, 0.0, 11.17]], "sites_fractional": [["O", 0.7091, 0.9129, 0.3235], ["Mg", 0.8808, 0.2259, 0.2055], ["Zr", 0.1922, 0.61, 0.4105], ["O", 0.4291, 0.2394, 0.7268], ["Zr", 0.9623, 0.8032, 0.781], ["O", 0.2827, 0.8109, 0.7445], ["Zr", 0.2657, 0.8128, 0.9366], ["Mg", 0.8986, 0.3019, 0.4385], ["O", 0.147, 0.6906, 0.5728], ["O", 0.5297, 0.4083, 0.8831], ["O", 0.9849, 0.8801, 0.3655], ["O", 0.6269, 0.1109, 0.6985], ["O", 0.6531, 0.9442, 0.9324], ["O", 0.3399, 0.5292, 0.7703], ["O", 0.739, 0.1165, 0.1675], ["Mg", 0.6634, 0.3583, 0.3265], ["Zr", 0.6028, 0.2521, 0.8184], ["O", 0.2785, 0.2236, 0.2712], ["O", 0.7491, 0.3191, 0.7392], ["Zr", 0.5521, 0.5491, 0.1162], ["Mg", 0.2981, 0.0916, 0.1567], ["Mg", 0.8077, 0.039, 0.9913], ["Mg", 0.0703, 0.013, 0.0487], ["Zr", 0.3536, 0.3891, 0.638], ["Mg", 0.7229, 0.7026, 0.6264], ["O", 0.8689, 0.4409, 0.9864], ["Mg", 0.8619, 0.9784, 0.2647], ["Mg", 0.9594, 0.7231, 0.2751], ["Mg", 0.998, 0.0759, 0.7723], ["Zr", 0.3162, 0.1288, 0.8308], ["O", 0.8459, 0.7401, 0.9155], ["O", 0.0795, 0.2591, 0.4511], ["O", 0.875, 0.9586, 0.819], ["O", 0.335, 0.5403, 0.5058], ["O", 0.6416, 0.5933, 0.9651], ["Mg", 0.6291, 0.2475, 0.0897], ["O", 0.0888, 0.8648, 0.9242], ["O", 0.6398, 0.8568, 0.6543], ["O", 0.4743, 0.6939, 0.6392], ["Mg", 0.2348, 0.1734, 0.4364], ["O", 0.9075, 0.1286, 0.3498], ["Mg", 0.7257, 0.4375, 0.6088], ["O", 0.8164, 0.0128, 0.5495], ["O", 0.1697, 0.4376, 0.6473], ["Mg", 0.4125, 0.3231, 0.327], ["O", 0.5497, 0.233, 0.2575], ["O", 0.2165, 0.126, 0.997], ["O", 0.1708, 0.0954, 0.7444], ["Mg", 0.8126, 0.5687, 0.8846], ["Mg", 0.7159, 0.9728, 0.7616], ["Mg", 0.8594, 0.3038, 0.8807], ["Mg", 0.4805, 0.1356, 0.5843], ["O", 0.0275, 0.3451, 0.8194], ["O", 0.2586, 0.3108, 0.8656], ["O", 0.6632, 0.4132, 0.1455], ["Mg", 0.0023, 0.5788, 0.6135], ["O", 0.1751, 0.0123, 0.4677], ["Mg", 0.6484, 0.7712, 0.976], ["Mg", 0.2965, 0.6597, 0.6558], ["O", 0.2085, 0.6435, 0.9274], ["O", 0.7216, 0.299, 0.4844], ["Zr", 0.5915, 0.0584, 0.2792], ["Zr", 0.2109, 0.5902, 0.1099], ["O", 0.9142, 0.9379, 0.1036], ["O", 0.892, 0.7285, 0.6277], ["Mg", 0.8295, 0.4871, 0.1452], ["Mg", 0.2141, 0.9536, 0.6385], ["O", 0.321, 0.7426, 0.0939], ["O", 0.526, 0.457, 0.628], ["O", 0.0397, 0.2534, 0.1479], ["O", 0.9669, 0.1429, 0.9402], ["O", 0.4786, 0.191, 0.9786], ["Zr", 0.4668, 0.8578, 0.7324], ["O", 0.254, 0.7508, 0.3301], ["Mg", 0.9652, 0.7859, 0.0358], ["O", 0.0372, 0.9201, 0.6432], ["Mg", 0.3889, 0.3562, 0.9717], ["O", 0.6998, 0.5901, 0.4887], ["O", 0.8082, 0.6383, 0.2485], ["Zr", 0.5151, 0.5917, 0.4705], ["O", 0.3883, 0.4891, 0.0865], ["O", 0.9451, 0.1777, 0.6334], ["O", 0.1851, 0.9645, 0.1694], ["Zr", 0.1525, 0.4932, 0.8322], ["O", 0.0046, 0.6288, 0.4136], ["Mg", 0.1303, 0.3215, 0.2782], ["O", 0.8524, 0.3859, 0.2914], ["O", 0.0168, 0.6077, 0.7884], ["Mg", 0.0084, 0.7926, 0.5165], ["O", 0.5164, 0.7396, 0.3743], ["Mg", 0.1607, 0.9049, 0.3235], ["O", 0.5732, 0.7309, 0.1435], ["O", 0.9109, 0.4419, 0.5543], ["O", 0.5472, 0.0497, 0.448], ["O", 0.4903, 0.7425, 0.8723], ["O", 0.5176, 0.4735, 0.3303], ["Mg", 0.0368, 0.3258, 0.6334], ["Mg", 0.7638, 0.1804, 0.6082], ["Mg", 0.5116, 0.0135, 0.0033], ["Mg", 0.8514, 0.5391, 0.4013], ["O", 0.3851, 0.0097, 0.665], ["Mg", 0.4169, 0.8007, 0.2302], ["O", 0.706, 0.5744, 0.7394], ["O", 0.1484, 0.4448, 0.0168], ["Zr", 0.9846, 0.0598, 0.4972], ["O", 0.3718, 0.2669, 0.4981], ["O", 0.7217, 0.2014, 0.9439], ["Zr", 0.5332, 0.5702, 0.7993], ["Zr", 0.0993, 0.2685, 0.9782], ["Mg", 0.6718, 0.9391, 0.499], ["O", 0.4598, 0.9875, 0.1757], ["O", 0.3821, 0.9608, 0.8996], ["Mg", 0.6735, 0.7462, 0.2863], ["O", 0.0561, 0.6809, 0.1391], ["O", 0.1911, 0.4893, 0.2729]]}, "structure_after_r2scan": {"lattice_angstrom": [[11.108, 0.43, 0.043], [0.43, 11.134, 0.273], [0.043, 0.273, 11.123]], "sites_fractional": [["O", 0.7132, 0.9232, 0.3133], ["Mg", 0.8773, 0.2457, 0.2036], ["Zr", 0.1787, 0.6116, 0.4189], ["O", 0.42, 0.2418, 0.7324], ["Zr", 0.9731, 0.7892, 0.7892], ["O", 0.2872, 0.8111, 0.7416], ["Zr", 0.2791, 0.7865, 0.9284], ["Mg", 0.897, 0.3134, 0.4357], ["O", 0.1327, 0.6803, 0.5914], ["O", 0.5438, 0.3956, 0.9107], ["O", 0.9897, 0.9, 0.3811], ["O", 0.6274, 0.1106, 0.6879], ["O", 0.6137, 0.8999, 0.8615], ["O", 0.3374, 0.5134, 0.7709], ["O", 0.7664, 0.1185, 0.1681], ["Mg", 0.6514, 0.3792, 0.3269], ["Zr", 0.5959, 0.2333, 0.8157], ["O", 0.288, 0.2253, 0.2636], ["O", 0.742, 0.3087, 0.7396], ["Zr", 0.5178, 0.612, 0.0702], ["Mg", 0.3104, 0.0912, 0.1562], ["Mg", 0.8325, 0.0477, 0.0084], ["Mg", 0.096, 0.9903, 0.0623], ["Zr", 0.3566, 0.391, 0.6213], ["Mg", 0.7151, 0.6996, 0.6162], ["O", 0.8243, 0.4006, 0.0094], ["Mg", 0.866, 0.9979, 0.272], ["Mg", 0.9531, 0.7551, 0.2791], ["Mg", 0.0012, 0.0574, 0.782], ["Zr", 0.3189, 0.1219, 0.8381], ["O", 0.8682, 0.7169, 0.9371], ["O", 0.0792, 0.2566, 0.4508], ["O", 0.8692, 0.9429, 0.8354], ["O", 0.3319, 0.5588, 0.5167], ["O", 0.6529, 0.6004, 0.9422], ["Mg", 0.6569, 0.339, 0.0561], ["O", 0.0978, 0.8579, 0.9309], ["O", 0.6309, 0.86, 0.6246], ["O", 0.4858, 0.6878, 0.6456], ["Mg", 0.2448, 0.1739, 0.434], ["O", 0.9034, 0.1446, 0.3599], ["Mg", 0.7265, 0.4348, 0.6043], ["O", 0.819, 0.0109, 0.5586], ["O", 0.1681, 0.4247, 0.6506], ["Mg", 0.4004, 0.3602, 0.2693], ["O", 0.5656, 0.2697, 0.2131], ["O", 0.2141, 0.1105, 0.0046], ["O", 0.169, 0.0997, 0.7508], ["Mg", 0.8308, 0.5482, 0.8753], ["Mg", 0.73, 0.9597, 0.7256], ["Mg", 0.853, 0.2816, 0.8766], ["Mg", 0.4808, 0.1356, 0.5806], ["O", 0.0162, 0.3463, 0.829], ["O", 0.2516, 0.3073, 0.892], ["O", 0.6318, 0.4943, 0.1605], ["Mg", 0.9903, 0.5746, 0.6183], ["O", 0.1812, 0.0174, 0.4772], ["Mg", 0.6969, 0.7665, 0.9553], ["Mg", 0.2987, 0.6618, 0.6596], ["O", 0.1975, 0.6286, 0.9311], ["O", 0.7241, 0.3091, 0.4801], ["Zr", 0.599, 0.0902, 0.2563], ["Zr", 0.2086, 0.5637, 0.1144], ["O", 0.9378, 0.9238, 0.1248], ["O", 0.8797, 0.7415, 0.6444], ["Mg", 0.805, 0.5186, 0.1441], ["Mg", 0.2189, 0.9596, 0.6489], ["O", 0.3384, 0.7088, 0.1003], ["O", 0.5328, 0.446, 0.6361], ["O", 0.043, 0.2381, 0.159], ["O", 0.9696, 0.1334, 0.9438], ["O", 0.4669, 0.1586, 0.9545], ["Zr", 0.4803, 0.8544, 0.7408], ["O", 0.2472, 0.7543, 0.3573], ["Mg", 0.9839, 0.7746, 0.0458], ["O", 0.0424, 0.9172, 0.658], ["Mg", 0.3962, 0.3372, 0.9822], ["O", 0.6933, 0.5953, 0.4797], ["O", 0.8139, 0.6668, 0.2387], ["Zr", 0.509, 0.6019, 0.4597], ["O", 0.3815, 0.4643, 0.1031], ["O", 0.9432, 0.1745, 0.6419], ["O", 0.2262, 0.9459, 0.1889], ["Zr", 0.1576, 0.4792, 0.8347], ["O", 0.9906, 0.6475, 0.4237], ["Mg", 0.1284, 0.3196, 0.2784], ["O", 0.845, 0.4049, 0.2849], ["O", 0.0021, 0.5893, 0.7946], ["Mg", 0.998, 0.8002, 0.5304], ["O", 0.5046, 0.732, 0.3305], ["Mg", 0.1615, 0.9127, 0.3439], ["O", 0.5861, 0.7773, 0.0943], ["O", 0.9107, 0.4439, 0.5516], ["O", 0.5568, 0.0823, 0.4285], ["O", 0.4499, 0.6936, 0.8855], ["O", 0.4958, 0.4602, 0.3691], ["Mg", 0.039, 0.316, 0.6391], ["Mg", 0.7619, 0.1843, 0.6047], ["Mg", 0.5159, 0.9733, 0.0005], ["Mg", 0.8479, 0.5554, 0.3915], ["O", 0.394, 0.008, 0.6716], ["Mg", 0.3694, 0.8191, 0.2318], ["O", 0.7172, 0.5634, 0.7308], ["O", 0.1213, 0.4394, 0.0317], ["Zr", 0.9898, 0.0678, 0.5026], ["O", 0.3628, 0.2617, 0.5048], ["O", 0.7149, 0.1817, 0.9445], ["Zr", 0.5409, 0.5502, 0.7899], ["Zr", 0.0923, 0.2593, 0.9867], ["Mg", 0.6785, 0.9558, 0.4823], ["O", 0.4751, 0.0036, 0.1718], ["O", 0.3745, 0.9398, 0.9076], ["Mg", 0.6618, 0.7712, 0.2554], ["O", 0.0753, 0.6822, 0.1695], ["O", 0.2025, 0.4785, 0.292]]}, "run_times": ["r²SCAN and HSE06 on the channel's crystal in our DFT code (8 atoms): 8 s on 16 vCPUs (Intel Xeon).", "melt, quench and vibrations of the glass with PET-MAD, 6 runs (115 atoms): 1,404 to 2,401 s each on 4 vCPUs (AMD EPYC, Intel Xeon).", "r²SCAN relaxation of the glass in our DFT code, 6 runs (115 atoms): 132 to 711 s each on 16 vCPUs (AMD EPYC, Intel Xeon).", "levels of the glass in our DFT code, once with HSE06 and twice with dielectric-dependent PBE0, 6 runs (115 atoms): 248 to 459 s each on 16 vCPUs (AMD EPYC, Intel Xeon).", "melt and quench of the insulator on the channel with PET-MAD, 10 runs (288 atoms): 887 to 1,908 s each on 16 vCPUs (AMD EPYC, Intel Xeon).", "r²SCAN relaxation of the stack in our DFT code, 10 runs (384 atoms): 233 to 343 s each on 16 vCPUs (AMD EPYC)."]}